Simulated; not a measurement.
{"formula": "NiV3O8", "space_group": "C2", "property": "piezoelectric response", "method": {"name": "r²SCAN+U (U = 2.4 eV on Ni and 1 eV on V), from the Berry phases and stresses of strained cells, the Born charges and the vibrations at Γ, at 0 K, with those charges from Berry phases, and with the electronic permittivity in HSE06, in its magnetic order", "program": "dft", "known_error": "In our tests of r²SCAN on three crystals like wurtzite, d₃₃ was 2 to 20% from the measured one, and a soft crystal's coefficients, or those whose electrons' and atoms' parts largely cancel, can be much further off; none of those tests was on a magnet."}, "notes": ["Perturbation theory here doesn't take r²SCAN with spin, so the electronic permittivity, on which k² and g rest in part, is HSE06's. In our tests HSE06's electronic permittivity was 5% below the measured one in MnO, and 7 to 25% below PBEsol+U's in four oxides.", "The coefficients are the independent ones of one domain, in Voigt's notation, with x along a and y in the plane of a and b. e is for a held strain, and d for a free crystal. Both change sign in the inverted crystal.", "The remaining notes are on the crystal's structure and ground state.", "In our tests on oxides, the gap in r²SCAN with a U missed measured ones by 0.5 eV on average, and was about as often too wide as too narrow.", "r²SCAN+U can choose the wrong magnetic order, or give one to a crystal that really has none."], "caution": "Some of these results are doubtful; see the notes after them.", "values": {"largest_longitudinal_e_C_per_m2": 0.16, "largest_longitudinal_d_pC_per_N": null, "largest_shear_d_pC_per_N": null, "size_of_hydrostatic_d_pC_per_N": null, "largest_longitudinal_g_mV_m_per_N": null, "largest_thickness_coupling_k2_percent": 3.1, "largest_shear_thickness_coupling_k2_percent": 5.3, "largest_clamped_film_e31f_C_per_m2": null, "largest_harvesting_figure_GPa": null, "e_C_per_m2": {"e14": 0.1, "e16": -0.01, "e21": -0.1, "e22": 0.13, "e23": 0.02, "e25": 0.11, "e34": -0.01, "e36": 0.17}, "d_pC_per_N": null, "elastic_constants_GPa": {"C11": 23.6, "C12": -0.3, "C13": -5.6, "C22": 8.7, "C23": -3.6, "C33": 9.6, "C44": 19.1, "C55": 19.6, "C66": 3.6, "C15": -4.7, "C25": -1.5, "C35": 2.4, "C46": -0.2}}, "structure": {"cell": {"a": 8.132, "b": 7.558, "c": 7.542, "beta": 92.91}, "sites": [["Ni", "2a", 0, 0, 0], ["V", "2b", 0, 0.6321, 0.5], ["V", "4c", 0.1935, 0.327, 0.2481], ["O", "4c", 0.0666, 0.4998, 0.3257], ["O", "4c", 0.0772, 0.1556, 0.1871], ["O", "4c", 0.1679, 0.7672, 0.5732], ["O", "4c", 0.1999, 0.9001, 0.9188]], "relaxed_in": "r²SCAN+U (U = 2.4 eV on Ni and 1 eV on V)", "starting_structure": "a calculated one from the Alexandria database"}, "ground_state": {"method": "r²SCAN+U", "program": "dft", "energy_above_hull_meV_per_atom": 117, "magnetic_order": "antiferromagnetic"}, "notes_on_the_results": {"notes": ["Strain coefficients, for a free crystal, as calculated but too unsure to count: d₁₄ = 5.2, d₁₆ = −2.3, d₂₁ = −1.3, d₂₂ = 18.5, d₂₃ = 6.7, d₂₅ = 6.0, d₃₄ = 0.2 and d₃₆ = 46.9 pC/N.", "The longitudinal e is largest in size along (x, y, z) = (0.44, 0.74, 0.51), at +0.16 C/m². Of that, +0.06 comes from the electrons with the atoms held, and +0.10 from the atoms' shifts, to which the vibration at 286 cm⁻¹ (79% O and 19% V, by kinetic energy) gives +0.12.", "A plate's most nearly longitudinal thickness vibration has a coupling k² of up to 3.1%, with the plate's normal along b. Along it, the static permittivity with the cell held is 6.8, and the stiffness against stretching is 9 GPa. A shear thickness vibration's k² is up to 5.3%, with the normal along (x, y, z) = (−0.11, 0.91, 0.40). Its motion is along (x, y, z) = (0.79, 0.56, −0.26), with an e of 0.15 C/m² in size and a stiffness at zero field of 6.3 GPa. The static permittivity along that normal is 6.8.", "A clamped film's transverse coefficient e₃₁,f is too unsure to count as a result, since a small error in the forces would change it by more than a quarter.", "The strain coefficients d are too unsure to count one by one, since together they would change by more than a quarter with C₁₁, C₂₂, … C₆₆ each 1 GPa stiffer and the vibrations stiffer by their likely error. Most of that change comes from the elastic constants. So stiffened, the largest longitudinal d would be 12.4 pC/N, a plate's largest voltage coefficient g would be 199 mV m/N and the largest shear coefficient would be 30.1 pC/N. The hydrostatic coefficient is too unsure to count as a result, since a small error in the forces would change it by more than a quarter. The least principal strain coefficient for a field along the polar axis is too unsure to count as a result, since a small error in the forces would change it by more than a quarter.", "Those oversensitive figures came out as follows: e₃₁,f 0.19 C/m², e₃₁,f²/ε 0.6 GPa, the largest longitudinal d 18.8 pC/N, a plate's largest g 298.1 mV m/N, the largest shear coefficient 46.9 pC/N, the hydrostatic coefficient 23.9 pC/N and the least principal strain coefficient −2.3 pC/N.", "For comparison, the crystal was relaxed again and calculated wholly in PBEsol, with a U of 6.2 eV on Ni and 2.4 eV on V. Its volume there is 15.3% larger. Its gap on the k-mesh is then 0.85 eV. That gives a largest longitudinal e of 0.22 C/m² and d of 8.0 pC/N. That relaxation, and any run in PBEsol with phonons or Berry phases, count in this record's times, but not in its values.", "The remaining notes are on the crystal's structure and ground state.", "Another structure of this formula, one from the Materials Project in space group Cm, lies 57 meV per atom below the crystal.", "In rougher runs, whose k-points may differ, another magnetic order lies only 2.9 meV per magnetic atom above the one that is given, and has a gap in r²SCAN+U that is about 0.4 eV narrower."]}, "run_times": {"this_property": ["r²SCAN+U finite-difference Γ-point phonons with their ground state (24 atoms, 48 k-points, spin-polarised): 20 min on 16 vCPUs (AMD EPYC).", "r²SCAN+U single point with Berry-phase polarisation, 46 runs (24 atoms, spin-polarised): from 24 s to 3.9 min (both of those: 5×5×5 k-mesh) on 16 vCPUs, summing to 79 min.", "HSE06 single point (24 atoms, 3×3×3 k-mesh, spin-polarised): 24 min on 16 vCPUs (AMD EPYC).", "HSE06 DFPT permittivity and Born charges with their ground state (24 atoms, 3×3×3 k-mesh, further k-points of its own for the field's response, spin-polarised): 8.7 min on 32 vCPUs (AMD EPYC).", "PBEsol+U single point, 4 runs (24 atoms, spin-polarised): from 13 s (12 k-points, light settings) to 22 s (3×3×3 k-mesh) on 4 vCPUs (AMD EPYC), summing to 71 s.", "PBEsol+U single point, 2 runs (24 atoms, spin-polarised): 28 s (96 k-points) and 29 s (90 k-points) on 16 vCPUs (AMD EPYC).", "PBEsol+U search for the lowest filling of the orbitals, 2 runs (24 atoms, spin-polarised, light settings): 18 s (6 k-points) and 99 s (8 k-points) on 4 vCPUs (AMD EPYC).", "PBEsol+U relaxation, 2 runs (24 atoms, spin-polarised): 22 s (36 k-points, 2 steps) and 36 s (48 k-points, 9 steps) on 16 vCPUs (AMD EPYC).", "PBEsol+U single point with band energies, 3 runs (24 atoms, 90 k-points, spin-polarised): from 41 s (bands at 11 k-points) to 66 s (bands at 97 k-points) on 16 vCPUs (AMD EPYC), summing to 2.6 min.", "PBEsol+U DFPT Γ-point phonons, permittivity and Born charges with their ground state (24 atoms, 48 k-points, 6×6×6 k-mesh for the field's response in a reduced basis, spin-polarised): 3.7 h on 16 vCPUs (AMD EPYC).", "PBEsol+U single point with Berry-phase polarisation, 9 runs (24 atoms, 6×6×6 k-mesh, spin-polarised): 45 s to 2.0 min each on 16 vCPUs (AMD EPYC), summing to 12 min.", "Together these used 102 vCPU-hours."]}}